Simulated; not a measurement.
{"material": "amorphous Tb₀.₇Ba₀.₃O₀.₉₈N₀.₂₅ on 4H-SiC", "family": "amorphous insulators on GaN and silicon carbide", "design": {"channel": "4H-SiC", "host": "Tb", "guest": "Ba", "share": 0.3, "nitrogen": 0.2}, "what": "one cell of amorphous Tb₀.₇Ba₀.₃O₀.₉₈N₀.₂₅", "formula": "Ba13Tb30N10O43", "method": "Quenched from the melt with the learned potential PET-MAD, which also gave the vibrations, and relaxed with its cell in r²SCAN (our DFT code). The gap with vibrations is from one snapshot, so its difference from the gap at rest is noisy. A gap is at Γ. It passes over one filled level for every 20 anions, and up to as many empty ones that are spread over fewer than ten atoms. The optical permittivity is from r²SCAN in VASP.", "check_against_measurements": {"summary": "Barriers for holes were compared with 18 photoemission values from three groups, mostly of simple oxides on GaN. A change of insulator within one group's values was 0.63 eV off, against 1.03 eV for predicting no change, but among the metal oxides alone it was hardly better than predicting no change. Barriers for electrons failed the same check (1.6 eV off, no better than no change), and oxynitrides, the interface's own dipole and the other properties are unchecked.", "properties": {"barrier for holes": {"bar": "missed, with an error in a change of 0.63 eV, where 0.5 was allowed and predicting no change gives 1.03", "least_change_taken_as_resolved": "0.65 eV"}}, "failed": {"barrier for electrons": "an error in a change of 1.63 eV, against a bar of 0.50 and 1.60 for predicting no change"}}, "caveats": ["The learned potential treated Tb as Y. DFT has Tb with its 4f shell in the core, so the edges leave out any 4f levels.", "By our own rule, a cell is partly crystallised if its cations' strongest Bragg peak is over half a perfect crystal's. Glassy ones have 0.15 to 0.4 of it, and some lie between.", "The hybrid's gaps of these glasses can miss those of real films by about 2 eV either way. Silica's is 9.9 eV against a measured 8.9 (Afanas'ev and Stesmans, 2000), and MgO's barriers on GaN are 2.3 eV for holes and 0.1 for electrons, against a measured 1.2 and 2.8 (Supardan and colleagues, 2019)."], "caution": "Some of these results are doubtful; see the notes after them.", "quench_ps": 13.8, "partly_crystallised": false, "density_g_cm3": 6.811, "optical_permittivity_zz": 4.269, "gap_ev": {"r2scan": 2.168, "hse06": 2.846, "dielectric_dependent_pbe0": 3.45, "dielectric_dependent_pbe0_with_vibrations": 3.172}, "cations": {"Ba": {"anions_around": 4.769, "median_bond_angstrom": 2.717}, "Tb": {"anions_around": 5.367, "median_bond_angstrom": 2.286}}, "largest_force_left_ev_angstrom": 0.046, "structure_from_learned_potential": {"lattice_angstrom": [[12.133, 0.0, 0.0], [0.0, 12.133, 0.0], [0.0, 0.0, 12.133]], "sites_fractional": [["O", 0.9514, 0.1142, 0.4721], ["Tb", 0.6202, 0.7083, 0.4571], ["Tb", 0.461, 0.4204, 0.4208], ["O", 0.0524, 0.1473, 0.2573], ["Tb", 0.7755, 0.5017, 0.354], ["Tb", 0.6287, 0.9831, 0.3502], ["N", 0.4973, 0.2835, 0.2853], ["N", 0.1189, 0.854, 0.8532], ["O", 0.7594, 0.2793, 0.6182], ["Tb", 0.4005, 0.1447, 0.3941], ["Ba", 0.0013, 0.815, 0.0223], ["O", 0.8775, 0.6642, 0.8858], ["Tb", 0.1303, 0.7559, 0.7004], ["O", 0.7531, 0.7637, 0.1089], ["Tb", 0.4267, 0.3352, 0.6947], ["Ba", 0.751, 0.2325, 0.8238], ["Ba", 0.9876, 0.1771, 0.0365], ["N", 0.4646, 0.6936, 0.0917], ["Tb", 0.8853, 0.9339, 0.4903], ["N", 0.8533, 0.3294, 0.3375], ["Tb", 0.4807, 0.5482, 0.9385], ["Ba", 0.0551, 0.3075, 0.7525], ["O", 0.0873, 0.3644, 0.9584], ["O", 0.567, 0.7228, 0.8191], ["O", 0.7509, 0.0016, 0.5979], ["Tb", 0.4293, 0.8604, 0.2016], ["N", 0.8015, 0.9557, 0.2868], ["N", 0.8609, 0.5148, 0.5488], ["Tb", 0.259, 0.3143, 0.9471], ["O", 0.3356, 0.4749, 0.2984], ["Ba", 0.4828, 0.0866, 0.0008], ["O", 0.3476, 0.0017, 0.2896], ["N", 0.3504, 0.4553, 0.0378], ["O", 0.2703, 0.6966, 0.607], ["O", 0.5099, 0.7541, 0.5897], ["O", 0.985, 0.8146, 0.6069], ["O", 0.9225, 0.6043, 0.3061], ["O", 0.1398, 0.6268, 0.1424], ["Tb", 0.9495, 0.6673, 0.4888], ["Tb", 0.3241, 0.5993, 0.1704], ["Ba", 0.8467, 0.4892, 0.0139], ["Ba", 0.6767, 0.4657, 0.6542], ["O", 0.1158, 0.5996, 0.4292], ["O", 0.79, 0.7759, 0.4668], ["O", 0.5699, 0.991, 0.1816], ["Tb", 0.1236, 0.1771, 0.4306], ["O", 0.6067, 0.5198, 0.4597], ["Tb", 0.4217, 0.6359, 0.6899], ["Tb", 0.8323, 0.7731, 0.2774], ["O", 0.6925, 0.1537, 0.3802], ["O", 0.773, 0.1555, 0.124], ["O", 0.4725, 0.2698, 0.5266], ["O", 0.2961, 0.7546, 0.2831], ["O", 0.3515, 0.6575, 0.8579], ["O", 0.6018, 0.9055, 0.9598], ["Tb", 0.6271, 0.6263, 0.1488], ["Ba", 0.0671, 0.4331, 0.2898], ["O", 0.102, 0.0003, 0.061], ["N", 0.2771, 0.2692, 0.7707], ["O", 0.2555, 0.2292, 0.3108], ["Ba", 0.3494, 0.8574, 0.4716], ["O", 0.5539, 0.1873, 0.7307], ["O", 0.8321, 0.9141, 0.947], ["O", 0.6937, 0.4538, 0.1918], ["Tb", 0.8981, 0.323, 0.5126], ["O", 0.5108, 0.0314, 0.5004], ["Ba", 0.3508, 0.0876, 0.678], ["Tb", 0.875, 0.1317, 0.3027], ["O", 0.5325, 0.8245, 0.3549], ["Tb", 0.6366, 0.159, 0.5591], ["O", 0.369, 0.4783, 0.5809], ["O", 0.2528, 0.0821, 0.4993], ["Tb", 0.6737, 0.276, 0.2391], ["Tb", 0.7299, 0.9652, 0.0954], ["N", 0.0871, 0.5717, 0.7118], ["Tb", 0.3547, 0.3244, 0.1884], ["O", 0.9955, 0.8189, 0.3639], ["Tb", 0.1241, 0.7177, 0.2969], ["O", 0.4994, 0.478, 0.7745], ["O", 0.6629, 0.5755, 0.9802], ["O", 0.3419, 0.9197, 0.0514], ["O", 0.9419, 0.1575, 0.834], ["Tb", 0.2242, 0.9792, 0.9295], ["Ba", 0.1673, 0.5774, 0.9286], ["Tb", 0.4414, 0.8083, 0.9311], ["Ba", 0.9245, 0.9656, 0.7719], ["O", 0.8511, 0.4199, 0.8162], ["Ba", 0.5882, 0.9109, 0.7055], ["Tb", 0.1904, 0.516, 0.5671], ["O", 0.3854, 0.9535, 0.8299], ["O", 0.6971, 0.6588, 0.3043], ["Tb", 0.7185, 0.7514, 0.9264], ["Tb", 0.215, 0.0756, 0.1876], ["O", 0.0881, 0.3445, 0.5061], ["Tb", 0.9107, 0.5654, 0.7368], ["N", 0.2948, 0.1792, 0.0609]]}, "structure_after_r2scan": {"lattice_angstrom": [[12.16, -0.177, 0.218], [-0.177, 11.958, -0.483], [0.218, -0.483, 12.401]], "sites_fractional": [["O", 0.9483, 0.125, 0.4767], ["Tb", 0.6204, 0.7114, 0.4455], ["Tb", 0.4561, 0.424, 0.4171], ["O", 0.0535, 0.1564, 0.2647], ["Tb", 0.7828, 0.5047, 0.3464], ["Tb", 0.632, 0.9825, 0.3677], ["N", 0.4965, 0.2791, 0.2771], ["N", 0.1127, 0.9041, 0.8379], ["O", 0.7441, 0.3059, 0.6257], ["Tb", 0.3986, 0.1439, 0.397], ["Ba", 0.0071, 0.8087, 0.0003], ["O", 0.8602, 0.7279, 0.8214], ["Tb", 0.1228, 0.7787, 0.6979], ["O", 0.7718, 0.7464, 0.0963], ["Tb", 0.4069, 0.3317, 0.685], ["Ba", 0.7266, 0.2801, 0.8244], ["Ba", 0.9742, 0.1361, 0.0301], ["N", 0.4792, 0.6835, 0.085], ["Tb", 0.8837, 0.9413, 0.4844], ["N", 0.8567, 0.332, 0.3434], ["Tb", 0.4823, 0.5381, 0.9286], ["Ba", 0.0385, 0.2927, 0.763], ["O", 0.0726, 0.3523, 0.9815], ["O", 0.5679, 0.707, 0.8121], ["O", 0.724, 0.9989, 0.5621], ["Tb", 0.4327, 0.8544, 0.2066], ["N", 0.8047, 0.9506, 0.2977], ["N", 0.8644, 0.5261, 0.5502], ["Tb", 0.2465, 0.299, 0.9581], ["O", 0.3433, 0.4777, 0.2904], ["Ba", 0.4971, 0.0822, 0.0327], ["O", 0.3367, 0.996, 0.2941], ["N", 0.3593, 0.4387, 0.0318], ["O", 0.2717, 0.7149, 0.6143], ["O", 0.517, 0.745, 0.5918], ["O", 0.9855, 0.8328, 0.5991], ["O", 0.933, 0.5998, 0.2954], ["O", 0.1452, 0.6114, 0.1276], ["Tb", 0.9518, 0.6794, 0.4862], ["Tb", 0.3286, 0.5904, 0.1607], ["Ba", 0.8885, 0.4655, 0.034], ["Ba", 0.6639, 0.5074, 0.6416], ["O", 0.1175, 0.6061, 0.4269], ["O", 0.7948, 0.7671, 0.4567], ["O", 0.5734, 0.9873, 0.199], ["Tb", 0.1237, 0.1862, 0.4409], ["O", 0.6091, 0.5208, 0.4457], ["Tb", 0.4117, 0.6391, 0.6908], ["Tb", 0.8425, 0.768, 0.2693], ["O", 0.6873, 0.162, 0.3859], ["O", 0.7796, 0.143, 0.1436], ["O", 0.478, 0.2814, 0.5188], ["O", 0.2962, 0.7464, 0.2788], ["O", 0.3511, 0.6529, 0.8659], ["O", 0.6235, 0.8966, 0.963], ["Tb", 0.6394, 0.6043, 0.1342], ["Ba", 0.0699, 0.4118, 0.2876], ["O", 0.1179, 0.9653, 0.0807], ["N", 0.2593, 0.2663, 0.7798], ["O", 0.2573, 0.2346, 0.3193], ["Ba", 0.3466, 0.8533, 0.4691], ["O", 0.5304, 0.1944, 0.7231], ["O", 0.8728, 0.9502, 0.9883], ["O", 0.7193, 0.44, 0.1802], ["Tb", 0.8903, 0.3369, 0.518], ["O", 0.4947, 0.0349, 0.5016], ["Ba", 0.3311, 0.0739, 0.6928], ["Tb", 0.8775, 0.1342, 0.3092], ["O", 0.527, 0.8214, 0.3582], ["Tb", 0.6235, 0.1713, 0.5629], ["O", 0.3551, 0.4818, 0.5775], ["O", 0.2531, 0.1029, 0.5107], ["Tb", 0.6792, 0.2683, 0.2464], ["Tb", 0.7372, 0.9537, 0.1088], ["N", 0.0899, 0.5915, 0.7186], ["Tb", 0.3566, 0.3168, 0.189], ["O", 0.0004, 0.8222, 0.3594], ["Tb", 0.1207, 0.7071, 0.2865], ["O", 0.4893, 0.4749, 0.7589], ["O", 0.6698, 0.5508, 0.96], ["O", 0.3602, 0.9131, 0.0586], ["O", 0.8927, 0.167, 0.8403], ["Tb", 0.2432, 0.9837, 0.9473], ["Ba", 0.1737, 0.5568, 0.9166], ["Tb", 0.4524, 0.8031, 0.9357], ["Ba", 0.9023, 0.9569, 0.7838], ["O", 0.8838, 0.438, 0.8326], ["Ba", 0.5869, 0.913, 0.7067], ["Tb", 0.1797, 0.5254, 0.5637], ["O", 0.4033, 0.9468, 0.8401], ["O", 0.6992, 0.6558, 0.2889], ["Tb", 0.7113, 0.731, 0.9194], ["Tb", 0.2088, 0.0687, 0.1993], ["O", 0.0833, 0.3559, 0.5131], ["Tb", 0.913, 0.5733, 0.7317], ["N", 0.2874, 0.1586, 0.0579]]}, "notes_on_the_results": {"known_limit": "Against 12 measured cases on GaN and SiC, ten of this method's conduction edges were within about 0.8 eV, as often high as low. MgO's was about 3 eV too low, and that of an oxide of Al and Ti 1.5 eV too high. So a change in the barrier for electrons between insulators was no better than predicting none. Where our DFT code holds a lanthanide's 4f shell in the core, it uses pslibrary's PAW files with an added f projector. That projector was set by agreement with VASP, so a repeat in VASP isn't wholly independent. "}, "run_times": ["r²SCAN and HSE06 on the channel's crystal in our DFT code (8 atoms): 8 s on 16 vCPUs (Intel Xeon).", "melt, quench and vibrations of the glass with PET-MAD, 6 runs (96 atoms): 1,498 to 1,754 s each on 4 vCPUs (AMD EPYC).", "r²SCAN relaxation of the glass in our DFT code, 6 runs (96 atoms): 163 to 958 s each on 16 vCPUs (AMD EPYC, Intel Xeon).", "levels of the glass in our DFT code, once with HSE06 and twice with dielectric-dependent PBE0, 6 runs (96 atoms): 318 to 675 s each on 16 vCPUs (AMD EPYC, Intel Xeon).", "melt and quench of the insulator on the channel with PET-MAD, 10 runs (268 atoms): 740 to 1,811 s each on 16 vCPUs (AMD EPYC, Intel Xeon).", "r²SCAN relaxation of the stack in our DFT code, 10 runs (364 atoms): 273 to 986 s each on 16 vCPUs (AMD EPYC, Intel Xeon)."]}